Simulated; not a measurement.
{"formula": "NH4Cl", "space_group": "P-43m", "property": "relaxed structure and ground state", "method": {"name": "LDA", "program": "dft", "in_general": "The crystal is relaxed with density functional theory in a plane-wave PAW code, using LDA, the local density approximation, with spin. DFT starts from a learned potential's guess (PET-MAD or PET-OMat) where that lies near the starting structure, and from the starting structure too where the guess goes far. A few collinear magnetic orders are tried wherever a moment survives, and the relaxation keeps the starting symmetry unless such an order lowers it. All this is at 0 K, for perfectly ordered crystals, without zero-point energy, spin–orbit coupling, a Hubbard U or long-range dispersion forces.", "caveats": ["Its PAW files were made for PBE, and in tests two programs' LDA formation energies typically differed by 0.01 eV per atom, and by 0.02 in oxides.", "At room temperature it is cubic, with its NH₄ ions in two orientations at random. This is the cubic form that it takes when cold, in which they all have the same."]}, "values": {"volume_Å3_per_atom": 8.48, "density_g_per_cm3": 1.75, "formation_energy_eV_per_atom": -0.848, "band_gap_eV": 5.3, "least_direct_gap_eV": 5.3, "magnetic_order": "none"}, "structure": {"cell": {"a": 3.705}, "sites": [["N", "1a", 0, 0, 0], ["H", "4e", 0.1637, 0.1637, 0.1637], ["Cl", "1b", 0.5, 0.5, 0.5]], "relaxed_in": "LDA", "starting_structure": "a calculated one from the Materials Project", "before_relaxation": {"space_group": "P-43m", "cell": {"a": 3.809}, "sites": [["N", "1a", 0, 0, 0], ["H", "4e", 0.1567, 0.1567, 0.1567], ["Cl", "1b", 0.5, 0.5, 0.5]]}}, "notes_on_the_results": {"notes": ["Relaxed NH₄Cl: space group P-43m, 6 atoms in the primitive cell, 8.48 Å³ per atom, 1.75 g/cm³", "Neighbours: N has 4 H at 1.05 Å. H has 1 N at 1.05 Å, and faces 1 Cl at 2.16 Å (N–H···Cl 180°). Cl has 4 H at 2.16 Å.", "The strongest bonds, judged by their lengths, form separate NH₄ groups and single Cl atoms, and the shortest contact between those is H–Cl at 2.16 Å. Between atoms other than H it is N–Cl at 3.21 Å.", "Formation energy: −0.848 eV per atom, from N₂ molecules, H₂ molecules and Cl₂ molecules.", "Magnetism: no moments survive from a start with parallel spins.", "Band gap (LDA): 5.30 eV, direct, at Γ."]}, "run_times": {"this_calculation": ["LDA single point (6 atoms, 256 k-points, spin-polarised): 5 s on 4 vCPUs (Intel Xeon).", "LDA relaxation, 2 runs (6 atoms): 4 s (686 k-points, 2 steps) and 5 s (256 k-points, 7 steps) on 4 vCPUs.", "LDA single point with band energies, 2 runs (6 atoms, 256 k-points): 3 s (bands at 72 k-points) and 4 s (bands at 3 k-points) on 4 vCPUs.", "Together these used 84 vCPU-seconds."]}}